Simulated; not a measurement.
{"material": "amorphous SiO₂/largely crystalline HfO₂ with an oxide layer of Na", "family": "dipole layers between amorphous silica and largely crystalline hafnia", "design": {"dopant": "Na", "codopant": null, "share": 50}, "added_cations_1e14_per_cm2": {"Na": 7.26}, "method": "Learned potentials made this structure. NEP89 quenched the two films, and PET-MAD relaxed them, and then, with every mass set to 25 u, melted the middle of the stack at 5000 K, held it at 3200 K for 4.5 ps, cooled it to 1400 K in 9 ps and then to 100 K, and relaxed it. r²SCAN at 500 eV (PAW, Γ point, dipole correction) then relaxed it for up to 12 steps, towards 0.12 eV/Å. Atoms tagged 0 stayed where the potentials put them, and those tagged 2 moved as one body. The undoped stacks' and crystalline oxides' values were calculated beforehand in the DFT code, with the same PAW files. A threshold shift is the vacuum step of a blank, which is the same stack with a layer of HfO₂, less this stack's.", "check_against_measurements": "This method missed its check: for six elements, differences between mean shifts were 0.32 V off, where 0.25 was allowed and predicting no change gives 0.44. That supports a large change's direction, and not its size. The other quantities are unchecked. No measured shift was compared for Na.", "limits": "There is no silicon channel, gate metal or fixed charge, and the layer was put at the interface by hand. The potentials have no explicit long-range electrostatics. PET-MAD's energies favour large dipoles more than r²SCAN's do, so it probably exaggerates differences between layers. The slab's free faces can set its gap. The melt's height is fixed by an assumed volume for each oxide, which the added thickness mostly repeats.", "note": "This is one small glass. Its step scatters from glass to glass by 0.6 to 1.2 V, depending on the layer, so only the mean of many is a prediction. A state's shares are as the DFT code divides it among the atoms, and another division would give other shares.", "zero_of_the_shifts": "The blank only adds HfO₂ to HfO₂, which should shift nothing, yet its vacuum step lies 0.26 ± 0.05 V from that of the stack with no layer, for an unknown cause. So the zero of these shifts is unsure by about that much, and those from the blank were mostly more negative than the measured ones.", "threshold_shift_of_all_cells_V": {"mean": -1.595, "standard_error": 0.097, "cells": 127, "mean_from_the_stack_with_no_layer": -1.33}, "r2SCAN": {"vacuum_step_hafnia_less_silica_eV": 1.378, "slab_gap_eV": 2.767, "highest_filled_state_shares": {"O": 0.91, "Si": 0.0, "Hf": 0.04, "Na": 0.05}, "lowest_empty_state_shares": {"O": 0.68, "Si": 0.24, "Hf": 0.0, "Na": 0.08}, "threshold_shift_V": -2.152, "largest_force_left_eV_per_angstrom": 0.094, "dopants": {"Na": {"effective_coordination_number": 3.45, "oxygen_bond_angstrom": 2.289, "share_of_its_oxygens_on_Si": 0.26, "share_of_its_oxygens_on_Hf": 0.74}}, "Si_O_Si_bridges": 47, "oxygens_on_one_Si": 2, "O_O_bonds": 0}, "structure_from_the_learned_potentials": {"cell_angstrom": [10.5, 10.5, 28.0], "elements": "O O O O O O Si O O O O Si O Si O O O O O O Si Si O O O Si O O Si Si O O Si O O O Si Si O O O Si O Si O Si O O O O O Si Si Si O O Si Si O Si O Si O Si O O O Si O O O Si O O O Hf O O O Hf Hf Hf O O O Hf Hf O O O O O O O O O O O Hf O O Hf O Hf O Hf O O Hf Hf O O Hf O O Hf Hf Hf O O O O O Hf Hf Hf O O O O O O Hf O O O Hf Hf O O Hf Hf O O Na O Na Na Na Na O O O Na Na Na", "tags": "100011010110110101000100011010111101001101001011100110001101101100100010121122221211212212122221111112212112212121122112222121111212211211122212111111111111", "positions_angstrom": [[0.448, 5.473, 12.597], [0.661, 9.747, 8.068], [6.392, 0.08, 5.803], [7.056, 6.276, 7.693], [9.314, 1.238, 11.732], [6.605, 4.477, 9.604], [3.548, 4.322, 8.315], [1.212, 0.345, 12.415], [1.014, 5.761, 5.445], [1.624, 9.154, 10.428], [5.735, 8.287, 13.061], [2.032, 4.522, 5.744], [3.955, 6.985, 11.579], [6.722, 9.355, 9.874], [0.21, 8.219, 5.95], [8.656, 2.168, 9.378], [8.786, 9.761, 6.793], [3.766, 5.345, 9.547], [6.623, 9.384, 8.218], [3.448, 2.837, 8.962], [7.683, 5.137, 8.624], [4.698, 8.439, 11.903], [4.848, 4.446, 7.346], [6.923, 8.059, 5.868], [3.56, 4.6, 5.092], [10.36, 6.132, 9.422], [5.306, 4.724, 11.79], [0.083, 6.417, 7.857], [1.551, 10.28, 9.283], [8.781, 2.547, 7.818], [7.745, 8.225, 10.518], [2.755, 4.626, 11.849], [1.869, 9.356, 12.016], [3.445, 9.443, 12.316], [0.452, 0.403, 5.69], [0.78, 2.955, 11.84], [10.4, 6.648, 6.246], [6.131, 1.59, 6.371], [0.842, 4.97, 10.009], [9.18, 7.469, 12.855], [1.228, 3.154, 5.295], [1.178, 4.506, 11.537], [7.602, 1.926, 6.93], [0.953, 1.858, 6.256], [10.143, 7.256, 10.578], [5.069, 4.354, 5.739], [8.818, 5.662, 9.598], [5.268, 8.995, 10.463], [7.332, 2.943, 11.551], [2.431, 1.623, 6.866], [10.278, 2.245, 7.31], [0.415, 1.417, 11.459], [8.043, 1.656, 10.775], [3.51, 1.493, 8.058], [5.62, 2.829, 5.419], [5.017, 1.381, 7.524], [8.621, 7.118, 11.335], [6.804, 4.472, 11.217], [8.871, 6.285, 5.76], [3.971, 5.446, 11.149], [0.827, 1.095, 9.935], [7.275, 6.494, 6.101], [7.7, 5.742, 11.75], [0.191, 6.949, 13.314], [2.263, 4.556, 7.356], [8.531, 4.134, 7.686], [7.148, 0.344, 10.465], [10.399, 9.663, 6.623], [6.222, 5.468, 5.346], [3.064, 0.186, 8.867], [1.244, 8.136, 12.853], [7.186, 9.444, 6.682], [5.819, 9.532, 17.21], [3.992, 10.288, 22.895], [0.722, 9.181, 18.516], [9.206, 8.21, 18.763], [9.228, 2.642, 20.894], [7.488, 7.848, 22.85], [7.494, 10.291, 22.898], [5.739, 3.889, 22.478], [5.713, 2.916, 18.774], [7.491, 1.231, 21.373], [9.281, 1.642, 17.175], [7.49, 1.53, 19.15], [3.99, 2.595, 22.845], [0.33, 0.312, 17.324], [3.994, 6.476, 21.372], [9.241, 0.112, 21.084], [7.505, 4.053, 19.135], [3.989, 5.039, 22.903], [0.481, 4.048, 19.042], [2.234, 2.635, 20.893], [0.494, 5.035, 22.908], [9.236, 7.889, 20.892], [5.743, 0.112, 21.081], [5.986, 4.243, 17.105], [5.831, 6.761, 17.237], [3.638, 10.124, 15.633], [2.208, 2.837, 18.685], [7.464, 9.233, 19.055], [9.216, 4.351, 17.202], [5.744, 9.14, 22.47], [5.737, 2.639, 20.89], [4.1, 5.467, 17.185], [7.489, 5.04, 22.907], [9.241, 2.884, 18.774], [2.212, 1.35, 17.264], [0.484, 2.593, 22.848], [9.238, 3.89, 22.482], [5.74, 8.152, 18.727], [5.743, 5.36, 21.088], [5.62, 1.604, 17.257], [7.491, 6.479, 21.378], [2.258, 6.785, 17.179], [9.104, 9.582, 17.253], [2.245, 9.137, 22.471], [0.495, 6.473, 21.375], [7.448, 0.291, 17.373], [3.949, 3.992, 18.662], [2.25, 7.884, 20.886], [7.484, 2.597, 22.851], [3.998, 7.846, 22.843], [9.242, 5.363, 21.096], [2.294, 7.91, 18.83], [3.991, 1.226, 21.37], [0.444, 5.452, 17.586], [7.494, 6.75, 19.275], [0.485, 6.71, 19.235], [0.444, 1.515, 19.223], [0.5, 7.844, 22.842], [0.515, 10.311, 15.452], [2.243, 5.357, 21.085], [9.242, 9.142, 22.476], [0.399, 6.734, 14.86], [7.345, 0.592, 15.426], [0.492, 10.284, 22.901], [7.523, 5.473, 17.716], [4.083, 0.261, 17.39], [4.09, 5.304, 15.288], [2.239, 0.109, 21.082], [0.49, 1.225, 21.375], [2.24, 3.889, 22.478], [3.809, 9.225, 18.688], [5.744, 7.888, 20.886], [5.701, 9.646, 14.844], [1.964, 4.215, 17.007], [6.25, 2.643, 15.443], [5.507, 6.319, 14.023], [9.363, 8.361, 15.459], [9.274, 0.99, 14.576], [4.035, 6.721, 19.225], [3.968, 1.537, 19.258], [9.166, 6.849, 17.274], [2.023, 4.977, 14.771], [2.239, 0.917, 14.656], [2.087, 8.429, 15.37]]}, "structure_after_r2SCAN": {"cell_angstrom": [10.5, 10.5, 28.0], "elements": "O O O O O O Si O O O O Si O Si O O O O O O Si Si O O O Si O O Si Si O O Si O O O Si Si O O O Si O Si O Si O O O O O Si Si Si O O Si Si O Si O Si O Si O O O Si O O O Si O O O Hf O O O Hf Hf Hf O O O Hf Hf O O O O O O O O O O O Hf O O Hf O Hf O Hf O O Hf Hf O O Hf O O Hf Hf Hf O O O O O Hf Hf Hf O O O O O O Hf O O O Hf Hf O O Hf Hf O O Na O Na Na Na Na O O O Na Na Na", "tags": "100011010110110101000100011010111101001101001011100110001101101100100010121122221211212212122221111112212112212121122112222121111212211211122212111111111111", "positions_angstrom": [[0.39, 5.566, 12.62], [0.661, 9.747, 8.068], [6.392, 0.08, 5.803], [7.056, 6.276, 7.693], [9.306, 1.258, 11.703], [6.586, 4.482, 9.575], [3.548, 4.322, 8.315], [1.213, 0.416, 12.405], [1.014, 5.761, 5.445], [1.587, 9.186, 10.45], [5.689, 8.384, 13.108], [2.032, 4.522, 5.744], [3.983, 7.004, 11.536], [6.672, 9.385, 9.877], [0.21, 8.219, 5.95], [8.652, 2.156, 9.363], [8.786, 9.761, 6.793], [3.743, 5.344, 9.544], [6.623, 9.384, 8.218], [3.448, 2.837, 8.962], [7.683, 5.137, 8.624], [4.673, 8.457, 11.924], [4.848, 4.446, 7.346], [6.923, 8.059, 5.868], [3.56, 4.6, 5.092], [10.344, 6.158, 9.429], [5.262, 4.665, 11.746], [0.083, 6.417, 7.857], [1.54, 10.3, 9.3], [8.781, 2.547, 7.818], [7.676, 8.228, 10.452], [2.716, 4.685, 11.867], [1.828, 9.407, 12.046], [3.402, 9.437, 12.326], [0.452, 0.403, 5.69], [0.721, 3.026, 11.833], [10.4, 6.648, 6.246], [6.131, 1.59, 6.371], [0.846, 5.037, 10.033], [9.07, 7.563, 12.791], [1.228, 3.154, 5.295], [1.141, 4.584, 11.576], [7.602, 1.926, 6.93], [0.953, 1.858, 6.256], [10.067, 7.313, 10.53], [5.069, 4.354, 5.739], [8.832, 5.617, 9.591], [5.224, 9.055, 10.48], [7.329, 2.965, 11.518], [2.431, 1.623, 6.866], [10.278, 2.245, 7.31], [0.405, 1.473, 11.455], [8.029, 1.671, 10.768], [3.51, 1.493, 8.058], [5.62, 2.829, 5.419], [5.017, 1.381, 7.524], [8.547, 7.154, 11.299], [6.766, 4.484, 11.197], [8.871, 6.285, 5.76], [3.956, 5.456, 11.162], [0.832, 1.138, 9.926], [7.275, 6.494, 6.101], [7.652, 5.77, 11.692], [0.049, 7.053, 13.319], [2.263, 4.556, 7.356], [8.531, 4.134, 7.686], [7.126, 0.368, 10.45], [10.399, 9.663, 6.623], [6.222, 5.468, 5.346], [3.064, 0.186, 8.867], [1.135, 8.218, 12.877], [7.186, 9.444, 6.682], [5.354, 9.793, 17.137], [3.511, 10.553, 22.856], [0.234, 9.428, 18.484], [8.714, 8.466, 18.722], [8.747, 2.907, 20.854], [7.007, 8.113, 22.81], [7.013, 10.556, 22.858], [5.258, 4.154, 22.438], [5.237, 3.164, 18.75], [7.01, 1.496, 21.333], [8.824, 1.896, 17.115], [7.012, 1.79, 19.086], [3.508, 2.86, 22.805], [-0.148, 0.553, 17.307], [3.513, 6.741, 21.332], [8.76, 0.377, 21.044], [7.041, 4.313, 19.119], [3.507, 5.304, 22.864], [0.006, 4.295, 19.015], [1.753, 2.9, 20.853], [0.013, 5.3, 22.868], [8.755, 8.154, 20.852], [5.262, 0.378, 21.041], [5.498, 4.516, 17.117], [5.372, 7.038, 17.159], [3.217, 10.415, 15.528], [1.733, 3.069, 18.658], [6.981, 9.503, 19.001], [8.741, 4.596, 17.172], [5.262, 9.406, 22.43], [5.256, 2.904, 20.85], [3.6, 5.72, 17.228], [7.008, 5.305, 22.868], [8.766, 3.131, 18.738], [1.737, 1.582, 17.211], [0.003, 2.858, 22.808], [8.757, 4.155, 22.442], [5.271, 8.419, 18.675], [5.262, 5.625, 21.048], [5.135, 1.878, 17.205], [7.01, 6.744, 21.338], [1.78, 7.022, 17.177], [8.62, 9.834, 17.192], [1.764, 9.402, 22.431], [0.014, 6.738, 21.336], [6.969, 0.564, 17.313], [3.465, 4.237, 18.669], [1.769, 8.15, 20.846], [7.002, 2.862, 22.811], [3.517, 8.111, 22.804], [8.761, 5.628, 21.056], [1.808, 8.172, 18.811], [3.51, 1.492, 21.33], [-0.024, 5.698, 17.574], [7.012, 7.024, 19.221], [0.003, 6.968, 19.198], [-0.035, 1.759, 19.17], [0.018, 8.109, 22.802], [0.066, 10.53, 15.428], [1.762, 5.622, 21.046], [8.761, 9.407, 22.436], [0.111, 6.87, 14.871], [6.852, 0.934, 15.372], [0.011, 10.549, 22.861], [7.06, 5.716, 17.705], [3.622, 0.52, 17.32], [3.651, 5.609, 15.314], [1.758, 0.374, 21.042], [0.009, 1.49, 21.335], [1.759, 4.154, 22.438], [3.318, 9.47, 18.586], [5.263, 8.153, 20.846], [5.267, 10.05, 14.674], [1.505, 4.439, 16.993], [5.718, 2.973, 15.4], [5.26, 6.972, 14.795], [9.077, 8.573, 15.429], [8.83, 1.292, 14.684], [3.574, 6.983, 19.165], [3.492, 1.776, 19.201], [8.71, 7.095, 17.228], [1.64, 5.105, 14.827], [1.748, 1.247, 14.764], [1.701, 8.67, 15.389]]}, "run_times": ["melt and quench of 2 cells with the learned potential PET-MAD, 64 runs (156 atoms): 2,113 to 5,849 s each on 4 vCPUs (AMD EPYC, Intel Xeon).", "r²SCAN relaxation, 127 runs (156 atoms): 108 to 734 s each on 16 vCPUs (AMD EPYC, Intel Xeon).", "HSE06 single point, 4 runs (156 atoms): 373 to 751 s each on 16 vCPUs (AMD EPYC, Intel Xeon)."]}